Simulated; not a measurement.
{"formula": "SrV2O5", "space_group": "Pmmn", "property": "effective masses", "method": {"name": "r²SCAN+U without spin–orbit coupling or phonons, as the bare bands' conductivity masses, averaged over each edge's carriers at 300 K", "program": "The DFT code and BoltzTraP2 26.3.1"}, "notes": ["A carrier's mass is the harmonic mean over directions.", "The distance to the next band is the least at one k-point, among the states within 0.1 eV of the edge.", "The moments are held in their order, which a real crystal may have lost at 300 K. Another order, even of nearly the same energy, can halve or double a heavy mass.", "Values are capped at 50 mₑ. A heavier mass is only rough, and the interpolation's noise can make it far too light.", "These masses can depend strongly on the U, and with the same U two codes differed by a quarter in one of our tests. Real carriers in such a crystal may hop as small polarons, which are left out.", "Coordinates of k are in the reciprocal axes of the conventional cell.", "The remaining notes are on the crystal's structure and ground state.", "r²SCAN+U can choose the wrong magnetic order, or give one to a crystal that really has none.", "A U can give moments to a compound with one d electron that really has none, as it does the metal SrVO₃, and VO₂, whose ions really pair."], "caution": "Some of these results are doubtful; see the notes after them.", "values": {"electron_mass_mₑ": 4.5, "electron_masses_by_direction_mₑ": {"along a": 1.6, "along c": 22, "along b": "over 50"}, "electron_density_of_states_mass_mₑ": 9.3, "effective_density_of_conduction_states_at_300_K_per_cm3": 7.1e+20, "conduction_bottom_at": "near k = (0.35, 0.01, 0.02)", "distance_to_the_next_conduction_band_of_its_spin_eV": 0.0, "hole_mass_mₑ": 7.6, "hole_masses_by_direction_mₑ": {"along a": 2.6, "along c": "over 50", "along b": "over 50"}, "hole_density_of_states_mass_mₑ": 16, "effective_density_of_valence_states_at_300_K_per_cm3": 1.6e+21, "valence_top_at": "near k = (0.48, 0.44, 0.03)", "distance_to_the_next_valence_band_of_its_spin_eV": 0.0}, "structure": {"origin_choice": 2, "cell": {"a": 3.707, "b": 11.215, "c": 5.133}, "sites": [["Sr", "2a", 0.25, 0.25, 0.1326], ["V", "4e", 0.25, 0.5954, 0.3931], ["O", "2b", 0.25, 0.75, 0.5469], ["O", "4e", 0.25, 0.0738, 0.4842], ["O", "4e", 0.25, 0.617, 0.0755]], "relaxed_in": "r²SCAN+U (U = 1 eV on V)", "starting_structure": "a calculated one from the Open Quantum Materials Database"}, "ground_state": {"method": "r²SCAN+U", "program": "dft", "energy_above_hull_meV_per_atom": 0, "magnetic_order": "antiferromagnetic"}, "notes_on_the_results": {"notes": ["Electrons, whose edge lies at a point near k = (0.35, 0.01, 0.02): 1.64 mₑ along a, 21.7 along c and 200 along b, with a harmonic mean of 4.55. Their density-of-states mass, with all bands and valleys, is 9.29 mₑ. At the edge's own wavevector, the next band of its spin lies 0.19 eV higher. Among the states within 0.1 eV of the edge, that vertical distance falls to zero.", "Holes, whose edge lies at a point near k = (0.48, 0.44, 0.03): 2.63 mₑ along a, 80 along c and 400 along b, with a harmonic mean of 7.59. Their density-of-states mass, with all bands and valleys, is 16.1 mₑ. At the edge's own wavevector, the next band of its spin lies 0.02 eV lower. Among the states within 0.1 eV of the edge, that vertical distance falls to zero.", "The gap of these bands, 1.69 eV, is well under HSE06's, 3.29, but HSE06 can overstate the gaps of such compounds, so either may be the nearer."], "on_the_method": {"known_error": "We have no test on magnets or on bands as narrow as its electrons' and holes', whose masses depend strongly on the functional and the U, and whose real carriers often hop as small polarons."}}, "run_times": {"this_property": ["r²SCAN+U single point with band energies, 6 runs (16 atoms, 192 k-points, spin-polarised): from 26 s (bands at 76 k-points) to 83 s (bands at 271 k-points) on 16 vCPUs, summing to 4.2 min.", "BoltzTraP2, band interpolation and Boltzmann transport (16 atoms, 10 bands, 582 irreducible k-points): 9 s on 4 vCPUs (AMD EPYC).", "Together these used 68 vCPU-minutes."]}}